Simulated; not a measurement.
{"formula": "BaBi(CO3)2", "space_group": "C2/c", "property": "orbital make-up of the electronic states", "method": {"name": "r²SCAN, with Löwdin's projections of the states", "program": "our DFT code", "known_error": "In our tests on 61 crystals, our DFT code and VASP agreed within 0.05 eV on a centre and 1 point on a share nine times in ten, but another choice of orbitals often changes a share by 10 to 60% of itself, and typically moves a centre by 0.1 eV, or by 0.3 for an early metal's d and 0.7 for a metal's p."}, "notes": ["Our DFT code projects the states on free atoms' orbitals, made orthogonal by Löwdin's method, and our own script averages over energy, so counts and shares are approximate.", "A shell's centre is the mean energy of the middle 80% of its filled states, over all its element's atoms, and its marks are the means around their 10% and 90% points. Its count includes its share of the bonds, so a formally empty shell has one too.", "What a shell has below the lowest energy that is counted, as in the 2s bands of N, O and F, is left out, so its count can be short.", "Energies are from the Fermi level, and states are counted down to −12 eV, or −17 for Ba 5p and Bi 6s. A shell may have gaps between its marks, so its centre is a mean and needn't be a level. Weight in a distant band can pull a mark far out, and the centre too.", "Densities of states are of both spins, and are converged to about 5%, except beside narrow peaks and in dips. Those at the Fermi level are averaged over about 0.1 eV, so beside a steep edge they take in its tail.", "The rest of the states lies in shells that aren't named, such as most elements' outer s, or in no orbital, as between the atoms. Most metals' empty p shells aren't projected on, so their neighbours' counts and shares take in part of that weight.", "The empty d shell of Ba is projected on for the shares, and not for the counts.", "The d shell of Ba is wide enough to take in part of the neighbours' states, so its weight at the Fermi level can be too high.", "These states are calculated without spin–orbit coupling, which would split Ba 5p and Bi 6p."], "caution": "The crystal's structure or ground state is in some doubt; see the notes after the results.", "structure": {"cell": {"a": 9.725, "b": 9.336, "c": 6.893, "beta": 106.01}, "sites": [["Ba", "4e", 0, 0.0809, 0.25], ["Bi", "4e", 0, 0.5268, 0.25], ["C", "8f", 0.2326, 0.1205, 0.6646], ["O", "8f", 0.1171, 0.1882, 0.6443], ["O", "8f", 0.142, 0.3263, 0.2513], ["O", "8f", 0.23, 0.0109, 0.0997]], "relaxed_in": "r²SCAN", "starting_structure": "a calculated one from the Alexandria database"}, "values": {"filled_shells": {"Ba 5p": {"electrons_per_atom": 6.0, "centre_eV": -12.82, "lower_mark_eV": -13.2, "upper_mark_eV": -10.9}, "Bi 6s": {"electrons_per_atom": 1.9, "centre_eV": -10.8, "lower_mark_eV": -12.2, "upper_mark_eV": -5.2}, "Bi 6p": {"electrons_per_atom": 1.8, "centre_eV": -3.64, "lower_mark_eV": -8.6, "upper_mark_eV": -0.7}, "C 2p": {"electrons_per_atom": 1.3, "centre_eV": -7.91, "lower_mark_eV": -8.5, "upper_mark_eV": -7.4}, "O 2p": {"electrons_per_atom": 4.7, "centre_eV": -5.14, "lower_mark_eV": -8.8, "upper_mark_eV": -2.9}}, "states_at_the_fermi_level_per_eV_per_atom": 0.019, "mean_states_per_eV_per_atom_in_ranges_from_the_fermi_level": {"−1.5 to 0 eV": 0.042, "−0.3 to 0 eV": 0.031, "0 to 0.3 eV": 0.027, "0 to 1.5 eV": 0.027}, "shares_at_the_fermi_level_percent": {"Bi 6p": 82, "O 2p": 10, "Bi 6s": 3, "C 2p": 1, "the rest": 3}, "states_at_the_fermi_level_per_eV_per_atom_of_its_element": {"Ba 5d": 0.001, "Bi 6s": 0.007, "Bi 6p": 0.16, "C 2p": 0.001, "O 2p": 0.003}}, "ground_state": {"method": "r²SCAN", "program": "our DFT code", "energy_above_hull_meV_per_atom": 91, "magnetic_order": "none"}, "notes_on_the_results": {"notes": ["Within 1.5 eV of the Fermi level the density of states, per eV and atom and averaged over about 0.1 eV, is highest (0.09) at the lower end of that range. Within 1.5 eV of the Fermi level it is lowest (0.019) at the Fermi level.", "The remaining notes are on the crystal's structure and ground state.", "The ground state's bands, in r²SCAN, touch or overlap only slightly, and that functional can close a real gap."]}, "run_times": {"this_property": ["Our DFT code, r²SCAN single point with density of states, 2 runs (20 atoms, 5×5×5 k-mesh, 10×10×10 k-mesh for the density of states): 44 to 47 s each on 16 vCPUs (AMD EPYC).", "Of these, the runs added for the analysis of the shells (methods run: r²SCAN) used 12 vCPU-minutes.", "Of these, the runs added for the analysis of the Fermi level (methods run: r²SCAN) used 13 vCPU-minutes.", "A calculation may also rest on runs that weren't added for it."]}}